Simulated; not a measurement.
{"formula": "Cs6NbP4", "space_group": "P6_3mc", "property": "relaxed structure and formation energy", "method": {"name": "r²SCAN+rVV10", "program": "dft", "known_error": "On compounds with a large volume per atom in our tests, it missed measured formation enthalpies by 0.06 eV per atom and volumes by 1.7% on average. Its competing phases and elements may have used any of our builds. Put on one zero, their energies agreed within 0.13 meV per atom in nine of ten, but about one magnetic run in fifty ended in another state."}, "notes": ["A learned potential took the relaxation's first steps, and DFT finished it. No distortion of lower symmetry was looked for, except any that an order of spins or orbitals brings, so the crystal may be unstable against one.", "The hull is built from a list of measured and predicted phases of these elements, in the same method. Most of those were relaxed by a learned potential and then loosely by DFT, which in a few left the potential's cell as it was.", "In our tests the cohesive energies of 22 transition metals missed by 0.4 eV per atom on average, and a compound carries its elements' errors in proportion.", "The states at the Fermi level are averaged over about 0.1 eV.", "A label such as Cs1 counts that element's sites, in the structure's order.", "The formation energy is relative to bcc Cs, bcc Nb and black P (measured enthalpies usually start from red P or else from white P, which lies higher).", "Our list of phases has no other structure of this formula, so none was compared."], "caution": "Some of these results are doubtful; see the notes after them.", "values": {"formation_energy_eV_per_atom": -0.588, "energy_above_hull_meV_per_atom": 0, "cohesive_energy_eV_per_atom": 2.92, "band_gap_eV": 0.0, "states_at_fermi_level_per_eV_per_atom": 0.66, "unenhanced_sommerfeld_coefficient_mJ_per_K2_per_mol_of_atoms": 1.56, "density_g_per_cm3": 3.84, "volume_Å3_per_atom": 39.84, "magnetic_order": "ferromagnetic", "kind_of_order_is_decided_in_this_method": false, "net_moment_μB_per_formula_unit": 0.92, "dimensions_of_bonding": 3, "is_polar": true, "nearest_neighbours_Å": {"Nb–P": 2.38, "Cs–P": 3.51}, "neighbours": {"Cs1": "4 P (1 at 3.51, 1 at 3.53 and 2 at 3.64 Å) [CsP₄, with angles of 67, 102, 110 and 138°]", "Cs2": "6 P at 3.61 to 4.08 Å, 1 Nb at 3.89 Å and 6 Cs (2 at 4.03, 2 at 4.13 and 2 at 4.20 Å)", "Nb": "4 P (1 at 2.38 and 3 at 2.41 Å) [NbP₄ tetrahedron]", "P1": "1 Nb at 2.38 Å and 9 Cs (3 at 3.53, 3 at 3.75 and 3 at 4.08 Å)", "P2": "1 Nb at 2.41 Å and 7 Cs at 3.51 to 3.69 Å"}, "lowest_mixture_of_other_formulas": [{"formula": "Cs3P2", "space_group": "C2/c", "share_of_atoms": 0.455, "formation_energy_eV_per_atom": -0.523, "structure_is_by_analogy": true}, {"formula": "Cs3P", "space_group": "P6_3cm", "share_of_atoms": 0.364, "formation_energy_eV_per_atom": -0.35, "structure_is_by_analogy": true}, {"formula": "NbP", "space_group": "I4_1md", "share_of_atoms": 0.182, "formation_energy_eV_per_atom": -1.126, "structure_is_from": "the Materials Project"}], "energy_above_that_mixture_meV_per_atom": -18}, "structure": {"cell": {"a": 10.773, "c": 8.72}, "sites": [["Cs", "6c", 0.1441, 0.8559, 0], ["Cs", "6c", 0.4634, 0.5366, 0.3096], ["Nb", "2b", "1/3", "2/3", 0.7092], ["P", "2b", "1/3", "2/3", 0.9823], ["P", "6c", 0.2107, 0.7893, 0.6231]], "relaxed_in": "r²SCAN+rVV10", "before_relaxation": {"source": "a calculated one from the Alexandria database", "space_group": "P6_3mc", "cell": {"a": 10.955, "c": 8.843}, "sites": [["Cs", "6c", 0.1452, 0.8548, 0], ["Cs", "6c", 0.4644, 0.5356, 0.3172], ["Nb", "2b", "1/3", "2/3", 0.7137], ["P", "2b", "1/3", "2/3", 0.9858], ["P", "6c", 0.2117, 0.7883, 0.6285]]}}, "notes_on_the_results": {"notes": ["The relaxed crystal is itself among the listed phases, one from Alexandria.", "The magnetic order is undecided, since a rougher run with opposed spins, which are slight within the atomic spheres, ended near or below parallel spins and wasn't followed up. DFT often gives a metal weak moments that the real one lacks, so this one's may not be real.", "Its Fermi level lies about 0.4 eV below a gap of about 0.7 eV, with 2 holes between them for every 22 atoms."]}, "run_times": {"relaxation_and_ground_state": ["The learned potential PET-MAD, first guess at the structure, which DFT may not use (22 atoms): 14 s on 4 vCPUs (AMD EPYC).", "r²SCAN+rVV10 single point, 11 runs: from 7 s (22 atoms, 4×4×4 k-mesh, light settings) to 4.1 min (44 atoms, 32 k-points, spin-polarised, light settings) on 16 vCPUs, summing to 8.9 min.", "r²SCAN+rVV10 relaxation, 3 runs (22 atoms): from 29 s (150 k-points, spin-polarised, 2 steps) to 44 s (80 k-points, spin-polarised, 6 steps) on 16 vCPUs, summing to 1.9 min.", "r²SCAN+rVV10 single point with band energies, 2 runs (22 atoms, 150 k-points, spin-polarised): 39 s (bands at 35 k-points) and 91 s (bands at 21 k-points) on 16 vCPUs.", "Together these used 3.5 vCPU-hours."]}}